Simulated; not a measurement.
{"formula": "Ni2W(CN)8", "space_group": "I4/mcm", "property": "vacancy", "of": {"defect": "N vacancy", "charge": 0}, "method": {"name": "r²SCAN supercell, relaxed in a fixed cell", "program": "dft", "known_error": "In 25 pure metals the vacancy's energy was 0.3 eV from the measured one on average and up to 1.1 eV off, and five vacancies other than O's in compounds with a gap were 0.2 to 1.1 eV too low; no alloy or metallic compound was checked, and of magnetic compounds only two oxides, whose O vacancies were 0.3 and 0.9 eV too high."}, "notes": ["It is in a supercell of 76 atoms that repeats every 10.9 Å.", "Only the neutral defect was calculated, though in a crystal with a gap a charged one may cost less.", "The values leave out spin–orbit coupling.", "The remaining notes are on the crystal's structure and ground state.", "The gap in r²SCAN is typically 20 to 30% too narrow, by our tests."], "caution": "Some of these results are doubtful; see the notes after them.", "values": {"formation_energy_with_its_atom_put_in_its_element_eV": 4.05, "the_same_with_no_atom_moved_eV": 5.44, "element_as": "N₂ molecules", "change_of_net_moment_muB": 1.0}, "structure": {"cell": {"a": 10.865, "c": 12.64}, "sites": [["Ni", "8h", 0.1852, 0.6852, 0], ["W", "4a", 0, 0, 0.25], ["C", "32m", 0.0658, 0.1492, 0.3452], ["N", "32m", 0.1061, 0.2252, 0.3992]], "relaxed_in": "r²SCAN", "starting_structure": "a measured one from the Crystallography Open Database"}, "ground_state": {"method": "r²SCAN", "program": "dft", "energy_above_hull_meV_per_atom": 420, "magnetic_order": "none"}, "notes_on_the_results": {"notes": ["Relaxing moves the nearest atom, C, by 0.26 Å inwards. The distances that shorten by 0.4 Å or more, to under 3.6 Å, are 1 C–Ni from 2.96 to 1.82 Å, 1 C–N from 3.36 to 2.55 Å, 1 C–Ni from 4.59 to 3.56 Å, 1 C–N from 3.56 to 2.79 Å and 1 C–C from 3.91 to 3.44 Å. Further out, 1 Ni and 2 N move by 0.7 to 0.9 Å.", "The crystal's gap in r²SCAN is 1.18 eV, and the vacancy leaves no level deep in it, and no free electrons or holes. Its filled levels lie in the valence band or near it, so any electrons that it frees lie that low, which doesn't rule out a deep donor.", "A learned potential (PET-OMat) gave DFT its first guess, and found no other low minimum by pushing the atoms around this vacancy. From the undistorted crystal, DFT reached the same energy.", "The crystal lies above a mixture that has elemental N, so N's chemical potential in it may be above the element's, which would raise the energy by as much."]}, "run_times": {"this_property": ["The learned potential PET-OMat, relaxations of a supercell with a vacancy (75 atoms, 1 defect position): 2.9 min on 16 vCPUs (AMD EPYC).", "r²SCAN relaxation in a fixed cell, 5 runs (4 k-points): from 32 s (75 atoms, 7 steps) to 97 s (75 atoms, spin-polarised, 7 steps) on 16 vCPUs (Intel Xeon), summing to 5.3 min.", "r²SCAN single point, 7 runs: from 8 s (38 atoms, 54 k-points) to 5.7 min (75 atoms, 3×3×3 k-mesh, spin-polarised) on 16 vCPUs, summing to 10 min.", "Together these used 5.0 vCPU-hours.", "Its runs, timed or not, include those on the perfect crystal, but not any shared ones behind its element's energy."]}}